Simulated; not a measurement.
{"fragment": "SiH3SiH2SiH2", "formula": "Si3H7", "covered_by": "Cl*, 10 in the cell, or 8.1 a nm²", "face": "tetragonal MoSi₂(112)", "about": "Part of a network of reactions for the thermal atomic layer deposition of MoSi2 on itself. The slab was cut from the crystal at rev-vdW-DF2's lattice (a = 3.215, c = 7.867 Å), and is 8.3 Å thick, with its lowest 57% of atoms held and Si outermost. In rev-vdW-DF2 it had the lowest surface energy of 19 endings of 9 low-index faces that aren't polar, each in its smallest cell, at chemical potentials midway between those of the film's equilibria with its two neighbouring solids. In rev-vdW-DF2's tests of this slab with Cl, CO and an adatom, a finer k-mesh than the energies' moved an energy of adsorption by up to 0.02 eV (1.8%), a wider cell (where the site was the same) by 0.03 eV (2.3%), and more held layers by 0.09 eV (7.4%), where the percentages are of those energies' mean size. Its outer atoms shift off their symmetric places, in patterns that lie within 0.02 eV a cell of one another. The film is taken to be this form of the crystal, though it may grow in another, or be amorphous.", "method": "Plane-wave PAW DFT in our DFT code. rev-vdW-DF2 made the structures and vibrations, from starts that learned potentials proposed, and r²SCAN+rVV10, optB88-vdW and RPBE are single points on those structures. optB88-vdW is close kin to rev-vdW-DF2, so their agreement shows little. RPBE has no dispersion, so it binds large fragments too weakly, to the slab and to each other. A star marks what is adsorbed. Energies are electronic, with no zero-point energy unless they say so. PET-MAD ran with D3 dispersion. The slab is Mo24Si60, with its lowest 48 atoms held, in a cell of 1.24 nm² by 27.5 Å, with a dipole correction. Its k-mesh is 2×2 shifted for structures and 3×3 for energies, which are extrapolated from a Gaussian smearing of 0.2 eV. Each energy had a search for lower electronic states. rev-vdW-DF2's also tested for a magnet, and the other methods have spin only where it found one. In a bond or a structure the slab's atoms are marked (s) and the layer's (l), and z is from the slab's highest atom under the layer alone. Atoms count as bonded within 1.22 times the sum of their covalent radii plus 0.1 Å, and hollows of different stacking aren't told apart. Wavenumbers are with the slab held still, so by the reduced mass the stretch of a bond to one of its atoms is too low, by up to about half where that atom is much the lighter. The layer is held still too, so the stretch of a heavy atom's bond to one of its light atoms can be several times too low. The layer's copies are spectators, and whatever the equation names is added to them. Every structure has that same count, which stay whole on the slab but are arranged anew, and its energy is taken against the layer alone, as its own search arranged it, which needn't be the lowest way. What is added can squeeze the spectators into the rest of a small cell, which can cost more than on a wide face at this coverage. Only a metal atom that is added, bare or in a complex, may bond to spectators, and not if one of its ligands is their like. Any other bond to one counts as another species, and so as another step. Whether such a layer would form, or last at a process's temperature, isn't tested here.", "the_layer_alone_in_rev-vdW-DF2": {"copies_by_their_bonds": {"Cl to 1 Si": 7, "Cl to 1 Mo and 1 Si": 3}, "it_rebuilds_the_face": "It moves atoms of the slab by up to about 1.3 Å."}, "known_errors": ["Against 9 binding energies of H, O and small molecules on Ru, Rh and Ir, derived from measurements, the mean absolute error was 0.33 eV (29% of the mean size) in rev-vdW-DF2, 0.49 (43%) in r²SCAN+rVV10, 0.33 (29%) in optB88-vdW and 0.29 (25%) in RPBE. In rev-vdW-DF2, all of them were too strong. RPBE's error is mostly that of NH₃ and two alkanes, which it binds too weakly or not at all. In rev-vdW-DF2, 7 differences between them of over 0.2 eV (0.61 on average) were 25% off, and 100% had the right sign. So rev-vdW-DF2 missed our pass mark (0.2 eV and 25%, with differences under 50% off and 85% right in sign). Trends between faces are barely tested. No measured case had a halogen, a precursor or a large ligand, or was on Mo or a compound.", "That check is of clean faces. Among spectators only two values were checked, water's binding among O on Ru and CO's barrier to burning among O on Rh (with 0.44 of a layer, against the measured 0.5), and the mean absolute error was 0.18 eV (20% of the mean size) in rev-vdW-DF2, 0.33 (37%) in r²SCAN+rVV10, 0.18 (21%) in optB88-vdW and 0.27 (30%) in RPBE. These are too few for a pass.", "A lower arrangement may exist. A fragment that is no step's reactant has seldom had such a start.", "Of 161 random states and tops on covered faces, a search twice as long from another seed found one lower by over 0.1 eV for 29 (18%), by 1.12 eV at most, and only a higher one for 25. It found one for 1 of the 2 that had none.", "In 14 random cases with no spin in the narrower cells, VASP's r²SCAN+rVV10 gave the saddles' heights over their two ends within 0.008 eV of this program's on average (1.0% of their mean size), and 0.04 eV at worst."], "search": "The learned potential PET-MAD relaxed 124 starts, and then 64 changes to the lowest. Some were set aside, as it bonded to a spectator (17 starts); a spectator rose out of contact with the slab (11 starts); one of the slab's atoms left its site (7 starts). Another learned potential relaxed the lowest again. DFT relaxed 4 of the proposed structures.", "reaction": "3 SiH4(g) → SiH3SiH2SiH2* + 2.5 H2(g)", "its_energy_eV": {"covered": {"r²SCAN+rVV10": 0.28, "optB88-vdW": 0.21, "RPBE": 1.69, "signs": "agree"}, "clean": {"rev-vdW-DF2": -1.02, "r²SCAN+rVV10": -1.05, "optB88-vdW": -1.06, "RPBE": -0.19}}, "rise_from_the_clean_face_eV": {"r²SCAN+rVV10": 1.33, "optB88-vdW": 1.27, "RPBE": 1.88, "signs": "agree"}, "in_rev-vdW-DF2": {"bonded": "Si to 1 Si", "bonded_on_the_clean_face": "Si to 1 Si", "bonds_to_the_slab_Å": {"Si1–Si(s)": [2.4]}, "own_bonds_Å": {"Si1–H2": 1.49, "Si1–H3": 1.49, "Si1–Si4": 2.35, "Si4–H5": 1.49, "Si4–H6": 1.49, "Si4–Si7": 2.35, "Si7–H8": 1.49, "Si7–H9": 1.49, "Si7–H10": 1.49}, "bader_charge_e": 0.22, "bader_charges_e": {"Si1": 1.37, "Si4": 1.32, "Si7": 1.97}, "work_function_eV": {"the_layer_alone": 5.7, "with_it": 5.4}, "wavenumbers_cm-1": "39 55 85 102 108 116 148 264 365 390 420 444 484 502 614 631 679 714 848 883 902 914 916 2143 2147 2153 2157 2159 2168 2172", "to_the_nearest_spectators_Å": ["H3–Cl(l) 2.61", "H5–Cl(l) 2.63", "Si1–Cl(l) 3.28"], "structure_Å": "Si1 0.00 0.00 1.77; H2 0.68 1.12 2.49; H3 -1.47 0.21 1.90; Si4 0.48 -2.07 2.76; H5 0.66 -3.08 1.67; H6 1.75 -2.00 3.56; Si7 -1.31 -2.72 4.13; H8 -1.12 -4.12 4.60; H9 -1.38 -1.81 5.31; H10 -2.61 -2.63 3.39; Si(s) 0.39 -0.02 -0.59; Cl(l) -3.46 1.91 1.97; Cl(l) 0.82 -5.29 0.26; Cl(l) 3.24 0.16 1.25"}, "notes_on_the_results": {"doubts": ["SiH3SiH2SiH2*, with the layer, moves an atom of the slab by about 1.34 Å, so it doesn't simply lie on the face as that was cut."]}, "run_times": ["a search for a fragment's layers with the learned potential PET-MAD (102 atoms): 1,778 s on 16 vCPUs (AMD EPYC).", "anneals by molecular dynamics, and relaxations with a learned potential, and not DFT (94 atoms): 93 s on one shared H100.", "relaxations with a learned potential, and not DFT, 2 runs (94 to 104 atoms): 1 to 2 s each on one shared H100.", "rev-vdW-DF2 relaxation of a slab in our DFT code, 9 runs (94 to 104 atoms): 45 to 278 s each on 16 vCPUs (AMD EPYC, Intel Xeon).", "rev-vdW-DF2 single point on a slab in our DFT code, with a search for lower electronic states, 4 runs (94 to 104 atoms): 84 to 701 s each on 16 vCPUs (AMD EPYC, Intel Xeon).", "a search for a fragment's poses with the learned potential PET-MAD (94 atoms): 526 s on 16 vCPUs (AMD EPYC).", "a search for a fragment's poses among spectators with the learned potential PET-MAD (104 atoms): 1,266 s on 16 vCPUs (Intel Xeon).", "r²SCAN+rVV10 single point on a slab in our DFT code, with a search for lower electronic states, 2 runs (94 to 104 atoms): 185 to 399 s each on 16 vCPUs (AMD EPYC, Intel Xeon).", "optB88-vdW single point on a slab in our DFT code, with a search for lower electronic states, 2 runs (94 to 104 atoms): 60 to 105 s each on 16 vCPUs (Intel Xeon).", "RPBE single point on a slab in our DFT code, with a search for lower electronic states, 2 runs (94 to 104 atoms): 41 to 89 s each on 16 vCPUs (AMD EPYC, Intel Xeon).", "rev-vdW-DF2 force constants of an adsorbate by finite differences in our DFT code, 2 runs (104 atoms): 460 to 1,034 s each on 16 vCPUs (AMD EPYC, Intel Xeon)."]}